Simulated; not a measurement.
{"formula": "Ba6MgCu2", "space_group": "Immm", "property": "relaxed structure and formation energy", "method": {"name": "r²SCAN", "program": "dft", "known_error": "On alloys and other crystals with few anions or none in our tests, it missed measured formation enthalpies by 0.05 eV per atom and volumes by 1.5% on average. Its competing phases and elements may have used any of our builds. Put on one zero, their energies agreed within 0.13 meV per atom in nine of ten, but about one magnetic run in fifty ended in another state."}, "notes": ["A learned potential took the relaxation's first steps, and DFT finished it. No distortion of lower symmetry was looked for, except any that an order of spins or orbitals brings, so the crystal may be unstable against one.", "The hull is built from a list of measured and predicted phases of these elements, in the same method. Most of those were relaxed by a learned potential and then loosely by DFT, which in a few left the potential's cell as it was.", "In our tests the cohesive energies of 22 transition metals missed by 0.4 eV per atom on average, and a compound carries its elements' errors in proportion.", "The states at the Fermi level are averaged over about 0.1 eV.", "A label such as Ba1 counts that element's sites, in the structure's order.", "The formation energy is relative to bcc Ba, hcp Mg and fcc Cu.", "Our list of phases has no other structure of this formula, so none was compared.", "r²SCAN can give a metal moments that are too large, or that the real one lacks, and can choose the wrong order."], "caution": "Some of these results are doubtful; see the notes after them.", "values": {"formation_energy_eV_per_atom": 0.01, "energy_above_hull_meV_per_atom": 52, "cohesive_energy_eV_per_atom": 2.4, "band_gap_eV": 0.0, "states_at_fermi_level_per_eV_per_atom": 0.69, "unenhanced_sommerfeld_coefficient_mJ_per_K2_per_mol_of_atoms": 1.64, "density_g_per_cm3": 4.11, "volume_Å3_per_atom": 43.76, "magnetic_order": "ferromagnetic", "kind_of_order_is_decided_in_this_method": false, "net_moment_μB_per_formula_unit": 0.23, "dimensions_of_bonding": 3, "is_polar": false, "nearest_neighbours_Å": {"Cu–Cu": 2.46, "Ba–Cu": 3.33, "Ba–Mg": 3.63}, "neighbours": {"Ba1": "2 Cu at 3.33 and 4.18 Å, 2 Mg at 3.63 and 3.85 Å and 9 Ba at 4.28 to 4.39 Å", "Ba2": "3 Cu (1 at 3.43 and 2 at 3.50 Å), 6 Ba at 3.94 to 4.31 Å and 1 Mg at 4.07 Å", "Ba3": "3 Cu (2 at 3.36 and 1 at 3.62 Å), 1 Mg at 3.76 Å and 5 Ba (1 at 4.11 and 4 at 4.28 Å)", "Mg1": "8 Ba (4 at 3.63 and 4 at 3.76 Å)", "Mg2": "8 Ba (4 at 3.85 and 4 at 4.07 Å)", "Cu1": "8 Ba (2 at 3.33, 4 at 3.50 and 2 at 3.62 Å)", "Cu2": "1 Cu at 2.46 Å and 8 Ba (4 at 3.36, 2 at 3.43 and 2 at 4.18 Å)"}, "shortest_distances_of_other_pairs_Å": {"Mg–Cu": 3.84}, "lowest_mixture_of_other_formulas": [{"formula": "Ba", "share_of_atoms": 0.667}, {"formula": "MgCu2", "space_group": "Fd-3m", "share_of_atoms": 0.333, "formation_energy_eV_per_atom": -0.126, "structure_is_from": "the Materials Project"}], "energy_above_that_mixture_meV_per_atom": 52}, "structure": {"cell": {"a": 11.007, "b": 11.805, "c": 12.123}, "sites": [["Ba", "8l", 0, 0.1858, 0.239], ["Ba", "8m", 0.3211, 0, 0.3328], ["Ba", "8n", 0.2856, 0.1741, 0], ["Mg", "2a", 0, 0, 0], ["Mg", "2c", 0.5, 0.5, 0], ["Cu", "4g", 0, 0.3253, 0], ["Cu", "4j", 0.5, 0, 0.1013]], "relaxed_in": "r²SCAN", "before_relaxation": {"source": "a calculated one from the Alexandria database", "space_group": "Immm", "cell": {"a": 11.055, "b": 11.661, "c": 12.136}, "sites": [["Ba", "8l", 0, 0.1899, 0.2418], ["Ba", "8m", 0.3164, 0, 0.3293], ["Ba", "8n", 0.2834, 0.178, 0], ["Mg", "2a", 0, 0, 0], ["Mg", "2c", 0.5, 0.5, 0], ["Cu", "4g", 0, 0.3248, 0], ["Cu", "4j", 0.5, 0, 0.1038]]}}, "notes_on_the_results": {"notes": ["A rougher run with slight opposed spins ended close enough in energy to parallel spins that those may not be the lowest, so the kind of order isn't decided.", "The relaxed crystal is itself among the listed phases, one from Alexandria."]}, "run_times": {"relaxation_and_ground_state": ["The learned potential PET-MAD, first guess at the structure, which DFT may not use (18 atoms): 14 s on 4 vCPUs (AMD EPYC).", "r²SCAN single point (18 atoms, 16 k-points, spin-polarised): 3.9 min on 4 vCPUs (Intel Xeon).", "r²SCAN single point, 5 runs (light settings): from 20 s (18 atoms, 72 k-points) to 3.7 min (36 atoms, 36 k-points, spin-polarised) on 16 vCPUs, summing to 7.1 min.", "r²SCAN relaxation, 4 runs (18 atoms): from 11 s (108 k-points, 2 steps) to 4.9 min (72 k-points, spin-polarised, 6 steps) on 16 vCPUs, summing to 9.4 min.", "r²SCAN single point with band energies (18 atoms, 108 k-points, bands at 51 k-points, spin-polarised): 6.6 min on 16 vCPUs (Intel Xeon).", "Together these used 6.4 vCPU-hours."]}}